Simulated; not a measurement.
{"material": "HfO2 with Eu on 6.25% of the cation sites and compensating vacancies on 1.56% of the O sites, stress-free", "series": ["HfO2 with 2 X on cation sites and 1 anion vacancy, in a cell of 32 formula units, stress-free: the element X changes", "Fluorite oxides with 2 Eu on cation sites and 1 anion vacancy, in a cell of 32 formula units, stress-free: the host changes", "HfO2 with 2n Eu on cation sites and n anion vacancies, in a cell of 32 formula units, stress-free: the number n changes"], "method": "Plane-wave PAW DFT in our DFT code, with static nuclei, in a neutral periodic cell of 32 formula units, Hf30Eu2O63. Structures were searched with the learned potential PET-MAD, which also proposed the steps, and relaxed on r²SCAN+rVV10's forces at the k-point (¼, ¼, ¼). Values in r²SCAN, PBEsol and LDA are each relaxed again in that functional, on its own lattice, and HSE06's are single points on the r²SCAN+rVV10 structures. Energies, gaps and charges are taken on four k-points that include Γ, after a search for lower electronic states, which also tries spin in the main method, and in the others if the gap is narrow. A gap is between the last filled and the first empty level there, a defect's included. The smooth cutoff is centred at 570 eV, or 510 eV in HSE06. The cell's edges are free and its angles held, but for the monoclinic phase's own. The polar phase's long axis is a, its polar and spacer layers alternate along b, and its polar axis is c. Space groups are those of the pure oxides. Each phase was tested for a plateau by relaxing its atoms further, towards 0.001 eV/Å, and then its cell if they moved, and any fall of over 0.5 meV per formula unit was kept. The cations are in one fixed quasi-random arrangement. The 4f shell of Eu is held in the core. Coordinations are Hoppe's effective ones, with their weighted bond lengths. PET-MAD tried each compensating vacancy or guest anion on each site in turn, separately in each stress-free phase. The search for the tetragonal phase leans against forms in which Hf and Zr lose their eighth bond, and of two searches for a sevenfold phase, one that keeps it whole is preferred to one that half collapses. Two cells' levels are lined up by the mean electrostatic potential at their O atoms. There is no vibrational, surface or interface energy.", "known_errors": ["The checks against measurements give mean differences, for r²SCAN+rVV10 unless another method is named. Our marks were set beforehand. A value's is in brackets, and changes between compositions or stresses have to be within 50% of their size, with 80% going the right way.", "The polar phase's lattice constants, against measured ones of HfO2 with Ce, Y or Zr and of ZrO2: 0.6% off on 16 values (mark 1%). This met our marks.", "The HSE06 gap, against a film of Hf0.5Zr0.5O2: 6% too high on 1 value (mark 10%). This met our marks.", "The tetragonal phase's energy over the monoclinic's at 0 K, against the heats of that change in hot HfO2 and ZrO2: 28% too high on 2 values (mark 30%); the change is 98% off. This missed our marks.", "Whether the dopants with which one lab found a high remanent polarisation (Y, La, Sr, Ba, Nd, Sm and Er) favour polar over monoclinic HfO2, at 6.25%, more than those with a low one (Al, Ga, In, Mg, Co and Ni): 42 of 42 pairs go the right way. This met our marks. The order within either group wasn't tested.", "Which way HfO2's phases move with more Y, Sr, Ba, Mg or Ce, against experiment: 5 of 6 go the right way. This met our marks. The wrong one is Mg's.", "Other dopants weren't checked, nor the effects of vacancies or strain.", "VASP's r²SCAN+rVV10 differs by 6% on 23 energies (of 36 meV per formula unit on average).", "In undoped crystals, on 33 energies (of 47 meV per formula unit on average), the differences from the RPA are 6% for r²SCAN+rVV10, 33% for r²SCAN, 13% for PBEsol, 35% for LDA and 50% for HSE06.", "A doped cell's stress-free phases are searched twice, the second time harder. So a lower form may remain.", "Another quasi-random arrangement of the dopants changed 84 energies between phases by 24% on average, and 28 meV per formula unit at most."], "doubts": ["Some of these results are doubtful; see the notes after them."], "energy_over_the_polar_phase_meV_per_formula_unit": {"monoclinic (P2₁/c)": {"r²SCAN+rVV10": -27.7, "r²SCAN": -46.8, "PBEsol": -46.1, "LDA": -32.9, "HSE06": -58.0, "methods_agree_on_the_sign": "yes"}, "antipolar orthorhombic (Pbca)": {"r²SCAN+rVV10": -14.8, "r²SCAN": -12.4, "PBEsol": -11.0, "LDA": -10.6, "HSE06": -10.0, "methods_agree_on_the_sign": "yes"}, "tetragonal (P4₂/nmc)": {"r²SCAN+rVV10": 30.2, "r²SCAN": 32.0, "PBEsol": 27.5, "LDA": 19.7, "HSE06": 27.2, "methods_agree_on_the_sign": "yes"}, "non-polar orthorhombic (Pbcn)": {"r²SCAN+rVV10": 85.7, "r²SCAN": 46.0, "PBEsol": 82.0, "HSE06": 28.3, "methods_agree_on_the_sign": "yes among these, but there is no value in LDA"}}, "lowest_of_these": {"r²SCAN+rVV10": "monoclinic", "r²SCAN": "monoclinic", "PBEsol": "monoclinic", "LDA": "monoclinic", "HSE06": "monoclinic"}, "r²SCAN+rVV10_over_the_polar_phase_in_two_other_quasi_random_arrangements_searched_once_meV_per_formula_unit": [{"monoclinic": -32.8, "antipolar": -22.3, "tetragonal": 29.5, "Pbcn": 69.5}, {"monoclinic": -30.1, "antipolar": -15.2, "tetragonal": 35.8, "Pbcn": 75.1}], "changes": {"from": "HfO2, stress-free", "the monoclinic (P2₁/c) phase's energy over the polar phase's, in meV per formula unit": {"r²SCAN+rVV10": 16.5, "r²SCAN": 14.9, "PBEsol": 14.7, "LDA": 16.7, "HSE06": 11.3, "methods_agree_on_the_sign": "yes"}, "the antipolar orthorhombic (Pbca) phase's energy over the polar phase's, in meV per formula unit": {"r²SCAN+rVV10": 5.0, "r²SCAN": 3.6, "PBEsol": 5.7, "LDA": 8.0, "HSE06": 3.4, "methods_agree_on_the_sign": "yes"}, "the tetragonal (P4₂/nmc) phase's energy over the polar phase's, in meV per formula unit": {"r²SCAN+rVV10": -51.1, "r²SCAN": -50.7, "PBEsol": -47.8, "LDA": -48.6, "HSE06": -50.0, "methods_agree_on_the_sign": "yes"}, "the non-polar orthorhombic (Pbcn) phase's energy over the polar phase's, in meV per formula unit": {"r²SCAN+rVV10": 19.8, "r²SCAN": 25.6, "PBEsol": 19.4, "HSE06": 32.4, "methods_agree_on_the_sign": "yes among these, but there is no value in LDA"}, "the polar phase's gap, in eV": {"r²SCAN+rVV10": -1.17, "r²SCAN": -1.1, "PBEsol": -0.99, "LDA": -1.02, "HSE06": -1.23, "methods_agree_on_the_sign": "yes"}, "the polar phase's last filled and first empty levels, in eV": {"HSE06": [0.01, -1.23]}}, "phases": {"polar orthorhombic (Pca2₁)": {"search": "PET-MAD relaxed 91 starts, of which 91 kept this phase, and r²SCAN+rVV10 refined 18.", "r²SCAN+rVV10": {"a_b_c_A": [5.253, 5.037, 5.077], "volume_per_cation_site_A3": 33.59, "by_element": {"Eu": {"coordination": 6.4, "bond_A": 2.303, "bader_charge_e": 2.2}, "Hf": {"coordination": 6.7, "bond_A": 2.129, "bader_charge_e": 2.73}, "O": {"coordination": 3.4, "bond_A": 2.134, "bader_charge_e": -1.37}}, "mean_anion_shifts_from_fluorite_A": {"tetragonal_along_a": 0.345, "polar_along_c": 0.275, "antipolar_along_c": 0.275}, "rms_shift_from_the_pure_phase_A": 0.1}, "r²SCAN": {"a_b_c_A": [5.269, 5.051, 5.093]}, "PBEsol": {"a_b_c_A": [5.249, 5.037, 5.076]}, "LDA": {"a_b_c_A": [5.201, 4.997, 5.031]}, "gap_eV": {"r²SCAN+rVV10": 3.81, "r²SCAN": 3.88, "PBEsol": 3.39, "LDA": 3.35, "HSE06": 4.91}, "lowest_sites_found": [{"what": "anion vacancy", "bonded_sites": ["Eu", "Hf", "Hf"], "nearest_dopant_A": 2.0}]}, "monoclinic (P2₁/c)": {"search": "PET-MAD relaxed 91 starts, of which 91 kept this phase, and r²SCAN+rVV10 refined 14.", "r²SCAN+rVV10": {"a_b_c_A": [5.3, 5.137, 5.194], "angles_deg": [90.0, 90.0, 99.2], "volume_per_cation_site_A3": 34.9, "by_element": {"Eu": {"coordination": 6.8, "bond_A": 2.3, "bader_charge_e": 2.21}, "Hf": {"coordination": 6.6, "bond_A": 2.123, "bader_charge_e": 2.72}, "O": {"coordination": 3.4, "bond_A": 2.131, "bader_charge_e": -1.36}}}, "r²SCAN": {"a_b_c_A": [5.329, 5.157, 5.195], "angles_deg": [90.0, 90.0, 99.3]}, "PBEsol": {"a_b_c_A": [5.305, 5.14, 5.189], "angles_deg": [90.0, 90.0, 99.5]}, "LDA": {"a_b_c_A": [5.25, 5.093, 5.152], "angles_deg": [90.0, 90.0, 99.5]}, "gap_eV": {"r²SCAN+rVV10": 4.33, "r²SCAN": 4.4, "PBEsol": 3.87, "LDA": 3.8, "HSE06": 5.46}, "last_filled_and_first_empty_levels'_shifts_from_the_polar_phase_eV": {"HSE06": [0.05, 0.6]}, "lowest_sites_found": [{"what": "anion vacancy", "bonded_sites": ["Hf", "Hf", "Hf"], "nearest_dopant_A": 3.6}]}, "antipolar orthorhombic (Pbca)": {"search": "PET-MAD relaxed 91 starts, of which 91 kept this phase, and r²SCAN+rVV10 refined 14.", "r²SCAN+rVV10": {"a_b_c_A": [5.24, 5.029, 5.077], "volume_per_cation_site_A3": 33.45, "by_element": {"Eu": {"coordination": 6.9, "bond_A": 2.325, "bader_charge_e": 2.22}, "Hf": {"coordination": 6.7, "bond_A": 2.128, "bader_charge_e": 2.73}, "O": {"coordination": 3.4, "bond_A": 2.133, "bader_charge_e": -1.37}}}, "r²SCAN": {"a_b_c_A": [5.251, 5.045, 5.092]}, "PBEsol": {"a_b_c_A": [5.237, 5.029, 5.074]}, "LDA": {"a_b_c_A": [5.194, 4.986, 5.03]}, "gap_eV": {"r²SCAN+rVV10": 4.48, "r²SCAN": 4.54, "PBEsol": 3.97, "LDA": 3.94, "HSE06": 5.59}, "last_filled_and_first_empty_levels'_shifts_from_the_polar_phase_eV": {"HSE06": [-0.11, 0.57]}, "lowest_sites_found": [{"what": "anion vacancy", "bonded_sites": ["Hf", "Hf", "Hf", "Hf"], "nearest_dopant_A": 4.1}]}, "tetragonal (P4₂/nmc)": {"search": "PET-MAD relaxed 107 starts, of which 106 kept this phase, and r²SCAN+rVV10 refined 18.", "r²SCAN+rVV10": {"a_b_c_A": [5.095, 5.089, 5.153], "volume_per_cation_site_A3": 33.4, "by_element": {"Eu": {"coordination": 7.8, "bond_A": 2.366, "bader_charge_e": 2.23}, "Hf": {"coordination": 6.6, "bond_A": 2.134, "bader_charge_e": 2.73}, "O": {"coordination": 3.4, "bond_A": 2.145, "bader_charge_e": -1.37}}, "rms_shift_from_the_pure_phase_A": 0.27, "share_of_Hf_and_Zr_with_eight_bonds_of_those_that_vacancies_allow": 0.57}, "r²SCAN": {"a_b_c_A": [5.112, 5.1, 5.186]}, "PBEsol": {"a_b_c_A": [5.092, 5.086, 5.147]}, "LDA": {"a_b_c_A": [5.05, 5.042, 5.091]}, "gap_eV": {"r²SCAN+rVV10": 4.86, "r²SCAN": 4.96, "PBEsol": 4.33, "LDA": 4.29, "HSE06": 6.03}, "last_filled_and_first_empty_levels'_shifts_from_the_polar_phase_eV": {"HSE06": [-0.01, 1.11]}, "lowest_sites_found": [{"what": "anion vacancy", "bonded_sites": ["Hf", "Hf", "Hf", "Hf"], "nearest_dopant_A": 4.3}]}, "non-polar orthorhombic (Pbcn)": {"search": "PET-MAD relaxed 91 starts, of which 91 kept this phase, and r²SCAN+rVV10 refined 13.", "r²SCAN+rVV10": {"a_b_c_A": [5.631, 4.972, 5.198], "volume_per_cation_site_A3": 36.38, "by_element": {"Eu": {"coordination": 5.7, "bond_A": 2.292, "bader_charge_e": 2.22}, "Hf": {"coordination": 5.7, "bond_A": 2.079, "bader_charge_e": 2.73}, "O": {"coordination": 2.9, "bond_A": 2.085, "bader_charge_e": -1.37}}}, "r²SCAN": {"a_b_c_A": [5.707, 4.955, 5.233]}, "PBEsol": {"a_b_c_A": [5.652, 4.965, 5.2]}, "gap_eV": {"r²SCAN+rVV10": 3.86, "r²SCAN": 3.85, "PBEsol": 3.5, "HSE06": 4.96}, "last_filled_and_first_empty_levels'_shifts_from_the_polar_phase_eV": {"HSE06": [-0.27, -0.21]}, "lowest_sites_found": [{"what": "anion vacancy", "bonded_sites": ["Eu", "Hf", "Hf"], "nearest_dopant_A": 2.0}]}}, "r²SCAN+rVV10_structure_of_the_polar_phase": {"cell_A": [[10.506, 0.0, 0.0], [0.0, 10.075, 0.0], [0.0, 0.0, 10.155]], "fractional_positions": {"Eu": "0.0103 0.0034 0.0031; 0.2389 0.5055 0.2536", "Hf": "0.0156 0.0092 0.4990; 0.9807 0.2454 0.2524; 0.9806 0.2424 0.7509; 0.0147 0.5102 0.0002; 0.0157 0.5097 0.5029; 0.9851 0.7410 0.2505; 0.9824 0.7382 0.7479; 0.2346 0.0139 0.2550; 0.2322 0.0049 0.7454; 0.2607 0.2317 0.9816; 0.2643 0.2395 0.5042; 0.2332 0.5092 0.7504; 0.2669 0.7424 0.9984; 0.2662 0.7444 0.5017; 0.5166 0.0084 0.0021; 0.5177 0.0066 0.5031; 0.5019 0.2361 0.2587; 0.4851 0.2414 0.7517; 0.5144 0.5107 0.9956; 0.5134 0.5128 0.4962; 0.4846 0.7463 0.2489; 0.4836 0.7414 0.7496; 0.7395 0.0079 0.2499; 0.7333 0.0082 0.7513; 0.7646 0.2447 0.0009; 0.7674 0.2423 0.5027; 0.7317 0.5130 0.2497; 0.7311 0.5087 0.7470; 0.7666 0.7377 0.9956; 0.7664 0.7427 0.4999", "O": "0.1449 0.1581 0.1304; 0.1165 0.1496 0.3762; 0.1308 0.1439 0.6231; 0.1228 0.1506 0.8660; 0.0584 0.4095 0.1785; 0.1762 0.4068 0.4489; 0.0629 0.4135 0.6896; 0.1890 0.4136 0.9443; 0.1267 0.6578 0.1206; 0.1158 0.6477 0.3786; 0.1340 0.6444 0.6250; 0.1166 0.6406 0.8721; 0.0706 0.9149 0.2053; 0.1890 0.9181 0.4389; 0.0649 0.9086 0.6796; 0.1918 0.9052 0.9198; 0.3858 0.1394 0.1254; 0.3723 0.1099 0.3753; 0.3851 0.1074 0.6244; 0.3685 0.0984 0.8725; 0.4158 0.3544 0.4051; 0.3146 0.3369 0.6839; 0.4283 0.3417 0.9294; 0.3887 0.6147 0.1205; 0.3735 0.6198 0.3803; 0.3814 0.6032 0.6261; 0.3666 0.6065 0.8732; 0.3218 0.8534 0.1729; 0.4333 0.8470 0.4276; 0.3197 0.8396 0.6780; 0.4392 0.8390 0.9293; 0.6372 0.1438 0.1279; 0.6215 0.1426 0.3805; 0.6346 0.1451 0.6284; 0.6122 0.1445 0.8789; 0.5493 0.4102 0.1751; 0.6732 0.4047 0.4236; 0.5635 0.4078 0.6733; 0.6787 0.4091 0.9257; 0.6334 0.6446 0.1241; 0.6169 0.6466 0.3737; 0.6306 0.6440 0.6220; 0.6175 0.6452 0.8720; 0.5679 0.9157 0.1825; 0.6846 0.9095 0.4291; 0.5665 0.9097 0.6798; 0.6836 0.9122 0.9325; 0.8777 0.1174 0.1336; 0.8670 0.1056 0.3792; 0.8834 0.1053 0.6255; 0.8574 0.1144 0.8710; 0.8084 0.3458 0.1809; 0.9283 0.3433 0.4309; 0.8154 0.3419 0.6782; 0.9344 0.3385 0.9331; 0.8804 0.6064 0.1235; 0.8647 0.6057 0.3731; 0.8803 0.6050 0.6235; 0.8644 0.5954 0.8723; 0.8228 0.8455 0.1718; 0.9333 0.8387 0.4327; 0.8141 0.8396 0.6791; 0.9281 0.8239 0.9208"}}, "notes_on_the_results": {"doubts": ["The cell that is listed as tetragonal is so only on average. It has distorted with the cell's own period, and only 57% of the Hf and Zr that could have eight bonds keep them. An undistorted tetragonal phase would lie higher.", "In LDA, the Pbcn phase relaxed to a structure nearer to the polar phase. It ended 0.10 Å rms from the pure polar phase, with 0 atoms over 0.7 Å from its sites, and 6% of the way to another variant of it."]}, "run_times": ["one phase's search with PET-MAD, and its r²SCAN+rVV10 relaxations in our DFT code, 20 runs (95 atoms): 506 to 2,646 s each on 8 vCPUs (AMD EPYC, AMD EPYC 9755, Intel Xeon, Intel Xeon 6975P-C).", "tighter r²SCAN+rVV10 relaxations of the phases in our DFT code, 15 runs (95 atoms): 74 to 314 s each on 8 vCPUs (AMD EPYC 9755, Intel Xeon 6975P-C).", "r²SCAN+rVV10 single points in our DFT code, with a search for lower electronic states and Bader charges (95 atoms): 2,539 s on 8 vCPUs (AMD EPYC 9755).", "the phases, bands and saddle relaxed again in r²SCAN, in our DFT code, with steps from PET-MAD (95 atoms): 2,588 s on 8 vCPUs (AMD EPYC 9755).", "tighter r²SCAN relaxations of the phases in our DFT code (95 atoms): 449 s on 8 vCPUs (AMD EPYC 9755).", "r²SCAN single points in our DFT code, with a search for lower electronic states (95 atoms): 1,394 s on 8 vCPUs (AMD EPYC 9755).", "the phases, bands and saddle relaxed again in PBEsol, in our DFT code, with steps from PET-MAD (95 atoms): 1,754 s on 8 vCPUs (AMD EPYC 9755).", "tighter PBEsol relaxations of the phases in our DFT code (95 atoms): 293 s on 8 vCPUs (AMD EPYC 9755).", "PBEsol single points in our DFT code, with a search for lower electronic states (95 atoms): 619 s on 8 vCPUs (AMD EPYC 9755).", "the phases, bands and saddle relaxed again in LDA, in our DFT code, with steps from PET-MAD (95 atoms): 2,682 s on 8 vCPUs (AMD EPYC 9755).", "tighter LDA relaxations of the phases in our DFT code (95 atoms): 206 s on 8 vCPUs (AMD EPYC 9755).", "LDA single points in our DFT code, with a search for lower electronic states (95 atoms): 608 s on 8 vCPUs (AMD EPYC 9755).", "HSE06 single points in our DFT code, with a search for lower electronic states, 2 runs (95 atoms): 84 to 86 s each on one H100.", "r²SCAN+rVV10 single points in our DFT code, with a search for lower electronic states, 3 runs (95 atoms): 321 to 481 s each on 8 vCPUs (AMD EPYC 9755)."]}